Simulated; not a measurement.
{"series": "Hf(CH3)(Cp)* (Cp is cyclopentadienyl, C5H5), on the clean faces of conductors", "what_changes": "the face", "about": "These values are gathered from the members' own records, and the series may have further members that aren't given here. A pair of members is compared in the methods that have both. The methods disagree on it if two put it in opposite orders, each by more than any stated margin, and it's otherwise too close to tell if one is within that margin. Signs are counted likewise. A percentage is null where the mean size is within the margin. Agreement between methods doesn't show that they're right.", "quantities": [{"quantity": "the energy of Hf(solid) + 6 CH4(g) → Hf(CH3)(Cp)* + 8 H2(g), in eV", "methods_and_checks": ["Plane-wave PAW DFT. rev-vdW-DF2 made the structures and vibrations, from starts that learned potentials proposed, and r²SCAN+rVV10, optB88-vdW and RPBE are single points on those structures. optB88-vdW is close kin to rev-vdW-DF2, so their agreement shows little, and RPBE has no dispersion, so it binds large fragments too weakly. A star marks what is adsorbed. Each fragment is alone in its cell on a clean face, where a film that grows is crowded and rough. Energies are electronic, with no zero-point energy unless they say so. Against 9 binding energies of H, O and small molecules on Ru, Rh and Ir, derived from measurements, the mean absolute error was 0.33 eV (29% of the mean size) in rev-vdW-DF2, 0.49 (43%) in r²SCAN+rVV10, 0.33 (29%) in optB88-vdW and 0.29 (25%) in RPBE. In rev-vdW-DF2, all of them were too strong. RPBE's error is mostly that of NH₃ and two alkanes, which it binds too weakly or not at all. In rev-vdW-DF2, 7 differences between them of over 0.2 eV (0.61 on average) were 25% off, and 100% had the right sign. So rev-vdW-DF2 missed our pass mark (0.2 eV and 25%, with differences under 50% off and 85% right in sign). Trends between faces are barely tested. No measured case had a halogen, a precursor or a large ligand, or was on Mo or a compound. In all 26 whole reactions that were checked against tabulated enthalpies (of metal halides, carbonyls and RuO₄), all four methods put the way from the gaseous precursor to the film too far uphill, by a mean 1.6 to 1.9 eV a molecule (47% to 57% of the mean size). Their spread doesn't show this error, and how it's shared among the steps is unknown."], "members": [{"member": "HfN(100)", "rev-vdW-DF2": 4.38, "r²SCAN+rVV10": 4.7, "optB88-vdW": 4.18, "RPBE": 6.3}, {"member": "HfSi(210)", "rev-vdW-DF2": 3.88, "r²SCAN+rVV10": 4.4, "optB88-vdW": 3.86, "RPBE": 5.69}], "agreement": {"margin": 0.05, "all methods but RPBE": {"on_each_member's_sign": {"agree": 2, "disagree": 0}, "on_each_pair's_order": {"agree": 1, "disagree": 0}}, "all methods": {"on_each_member's_sign": {"agree": 2, "disagree": 0}, "on_each_pair's_order": {"agree": 1, "disagree": 0}}, "r²SCAN+rVV10 against rev-vdW-DF2": {"on_each_member's_sign": {"agree": 2, "disagree": 0}, "on_each_pair's_order": {"agree": 1, "disagree": 0}, "mean_difference": 0.42, "mean_absolute_difference_as_percent_of_the_mean_size": 10.2, "mean_absolute_difference_in_changes_between_members_as_percent_of_their_mean_size": 40.0}, "optB88-vdW against rev-vdW-DF2": {"on_each_member's_sign": {"agree": 2, "disagree": 0}, "on_each_pair's_order": {"agree": 1, "disagree": 0}, "mean_difference": -0.11, "mean_absolute_difference_as_percent_of_the_mean_size": 2.7, "mean_absolute_difference_in_changes_between_members_as_percent_of_their_mean_size": 36.0}, "RPBE against rev-vdW-DF2": {"on_each_member's_sign": {"agree": 2, "disagree": 0}, "on_each_pair's_order": {"agree": 1, "disagree": 0}, "mean_difference": 1.87, "mean_absolute_difference_as_percent_of_the_mean_size": 45.2, "mean_absolute_difference_in_changes_between_members_as_percent_of_their_mean_size": 22.0}}}]}